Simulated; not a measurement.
{"formula": "ScSe3", "space_group": "Cmcm", "property": "plasma frequency and Fermi velocity", "method": {"name": "r²SCAN+rVV10", "program": "The DFT code and BoltzTraP2 26.3.1", "known_error": "In our tests on 28 metals, its plasma frequencies missed the measured ones by 13% in the median and were mostly too high, most of all in the magnets Fe and FeSn, at 1.7 and 2.6 times the measured."}, "notes": ["BoltzTraP2 interpolated the bands from 546 irreducible k-points. The sums over the Fermi surface are at 300 K, without spin–orbit coupling. The plasma frequency is Drude's, unscreened. All electrons are taken to have one mean free path λ, which isn't calculated. Correlations that make electrons heavier are left out."], "values": {"plasma_frequency_eV": 7.0, "rms_fermi_velocity_1e5_m_per_s": 16.1, "resistivity_times_mean_free_path_1e-16_ohm_m2": 16.3, "lowest_plasma_frequency_eV": 0.5, "highest_plasma_frequency_eV": 8.6, "resistivity_times_mean_free_path_along_best_axis_1e-16_ohm_m2": 10.8, "resistivity_times_mean_free_path_along_worst_axis_1e-16_ohm_m2": null}, "structure": {"cell": {"a": 3.785, "b": 23.4, "c": 3.805}, "sites": [["Sc", "4c", 0, 0.1722, 0.25], ["Se", "4c", 0, 0.2931, 0.25], ["Se", "4c", 0, 0.5753, 0.25], ["Se", "4c", 0, 0.9247, 0.25]], "relaxed_in": "r²SCAN+rVV10", "starting_structure": "a calculated one from the Alexandria database"}, "ground_state": {"method": "r²SCAN+rVV10", "program": "dft", "energy_above_hull_meV_per_atom": 84, "magnetic_order": "none"}, "notes_on_the_results": {"notes": ["The plasma frequency is 8.60 eV along c, 8.52 along a and 0.50 along b, with a root mean square of 7.00. On their own k-mesh, these sums have 0.15 states per eV and atom at the Fermi level.", "The resistivity times λ is 10.8 × 10⁻¹⁶ Ω m² along c, 11.0 along a and 2800 along b, with a harmonic mean of 16.3. A product of over 999 isn't given as a value, since it is only rough, and the k-mesh's noise can make it far too low."]}, "run_times": {"this_property": ["r²SCAN+rVV10 single point with band energies, 5 runs (8 atoms, 432 k-points): from 8 s (bands at 100 k-points) to 18 s (bands at 320 k-points) on 16 vCPUs (AMD EPYC), summing to 72 s.", "BoltzTraP2, band interpolation and Boltzmann transport, 3 runs (8 atoms, 6 bands): from 9 s (100 irreducible k-points) to 12 s (546 irreducible k-points) on 4 vCPUs (AMD EPYC), summing to 32 s.", "Together these used 21 vCPU-minutes."]}}